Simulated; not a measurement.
{"title": "HF adding across the Si–N back bond (to *NH) of (*N)₂(*NH)SiH, with NH₃ as the proton's relay, on β-Si₃N₄(0001) with 6.0 Si–H and 6.0 NH per nm²", "sort": "addition across a back bond", "process": "chemical etching, by neutral molecules or atoms in a vacuum, with no ions, light or solvent", "equation": "(*N)₂(*NH)SiH + HF(g) + NH₃(g) → (*N)₂SiHF···*NH₂ + NH₃(g)", "notation": "A star marks an atom that is bound to the rest of the solid, a dot a dangling bond, and (g) one molecule or atom in the gas.", "surface": "β-Si₃N₄(0001) with 6.0 Si–H and 6.0 NH per nm².", "molecules": ["HF, hydrogen fluoride", "NH₃, ammonia"], "series": [{"series": "A molecule breaks one of a surface atom's bonds (the etchant: HF; the surface: β-Si₃N₄(0001) with 6.0 Si–H and 6.0 NH per nm²; the site: 1; the bond: to *NH (a back bond); the atom's end groups: H; the atom's bonds to the solid: 3)", "what_changes": "the proton's relay", "here": "NH₃"}, {"series": "A molecule breaks one of a surface atom's bonds (the etchant: HF; the proton's relay: NH₃; the surface: β-Si₃N₄(0001) with 6.0 Si–H and 6.0 NH per nm²; the site: 1; the atom's end groups: H; the atom's bonds to the solid: 3; the kind of bond: one to the solid)", "what_changes": "the bond", "here": "to *NH (a back bond)"}, {"series": "A molecule breaks one of a surface atom's bonds (the etchant: HF; the proton's relay: NH₃; the atom's end groups: H; the atom's bonds to the solid: 3; the kind of bond: one to the solid)", "what_changes": "the surface and its site, and where an atom has unlike bonds the one that breaks", "here": "β-Si₃N₄(0001) with 6.0 Si–H and 6.0 NH per nm²; site 1; (*N)₂(*NH)SiH; bond to *NH (a back bond)"}], "method": {"slab": "The slab was cut from the bulk crystal, with five atomic planes. Its lowest layers are held at the bulk's places, and their cut bonds are capped with H. Its top was annealed with the learned potential PET-MAD-S 1.6, and r²SCAN+rVV10 then chose among several forms. For this record DFT relaxed all but the 60 held atoms of the slab's 141 (Si₄₅N₆₀H₃₆), in a periodic cell of 13.16 by 13.16 Å at 120° (1.50 nm²) that is 25 Å high. The cell's sides and the held atoms' places were set beforehand, with our DFT code, another plane-wave PAW code.", "dft": "Plane-wave PAW DFT in VASP 6.6.1, with a cutoff of 500 eV, the Γ point alone, Gaussian smearing of 0.01 eV and a dipole correction. Each gas is one molecule in a box, at the same cutoff. The PAW datasets are VASP's F_GW_new, H_GW, N_GW_new and Si, whose projectors are applied in real space on slabs. Structures were converged on r²SCAN+rVV10's own forces, to 0.03 eV/Å unless a doubt says otherwise, by our optimiser, in which a learned potential only chooses the next point. Each energy is then a single point from a fresh start, with its total moment held at a whole number. Where a closed shell on a slab had orbitals that polarise easily, or a narrow gap, a start with opposed moments was tried too, and a triplet if that won, if the gap was narrow or, in r²SCAN+rVV10, if one atom had filled and empty levels close together. A molecule with a small gap was tried at other total moments. Other methods began from r²SCAN+rVV10's moments, and on a slab kept an open shell's total. The lowest state is given, and that search can miss a lower one. The values in HSE06-D3(BJ), rev-vdW-DF2 and RPBE are such single points on r²SCAN+rVV10's structures, and not those methods' own minima or saddles. RPBE has no dispersion term, so can put a state that dispersion binds, as it does a large adsorbed molecule, far too high. Short launches in RPBE start each run, seed its spins, and print the charges of r²SCAN+rVV10's orbitals, which they then hold still. Their energies and forces, of which VASP can warn, aren't used. HSE06's exact exchange is on VASP's coarser grid (PRECFOCK = Fast), which by an estimate puts about 1% of such cases off by 0.02 to 0.05 eV, or over 10% of a small value.", "search": "Paths were searched with the potential PET-MAD (PET-MAD-S 1.6, learned from r²SCAN without spin), with D3(BJ) added. From 1 choice of reacting atoms it relaxed 151 poses with the bonds half made, tried to climb from 1 of them to saddles, and drove the bonds from 16 other starts, and found 17 paths, repeats included. 3 of the lowest paths were then tried in DFT. The record gives one that runs downhill from the gas if there is one, and otherwise the lowest, preferring those without side reactions. Each saddle has a negative curvature in DFT, and was followed down on both sides. A lower path, or another reaction altogether, may exist. Any barrier between the gas and the path's start wasn't searched for in DFT. Beside those counts, a second search from 21 new starts, with another learned potential, offered DFT two further paths. The path that is given came from it. The lowest product was also sought by a second search, from new starts. Adsorbed forms were then sought again, by 236 relaxations on PET-MAD, this time also keeping those in which a proton passes to a base. DFT relaxed none of the new forms.", "clusters": "A value “on a cluster” is the slab's in HSE06-D3(BJ), plus the named method's less HSE06-D3(BJ)'s on H13FN4Si2, which is cut from each structure around the reacting atoms, with H on its 7 cut bonds. A gas is its own cluster. Those runs are PySCF's, all-electron and scalar-relativistic (X2C), with density fitting and no counterpoise correction. The functionals are in x2c-TZVPPall with added diffuse functions, and the VV10 and rVV10 terms are evaluated on densities that were converged without them. CCSD(T) is on restricted Hartree–Fock orbitals in x2c-TZVPPall, with a frozen core, and without the empty natural orbitals that MP2 and HSE06 hardly fill. MP2 adds those orbitals and the step to x2c-QZVPPall with diffuse functions, without extrapolating. Whatever the cluster leaves out, such as most of a molecule's binding by dispersion, stays the hybrid's. As a test of the cut, the change from r²SCAN+rVV10 to HSE06-D3(BJ) in the barrier differs by 0.05 eV between cluster and slab, or 5% of that value. In six steps of deposition, ωB97M-V's values on a cluster lay a mean 0.07 eV (6%) from its values on the whole slab in our DFT code, mostly binding more, and 0.19 eV (25%) for one adsorption.", "zero_point_terms": "They are harmonic, from the vibrations of 13 atoms at and around the reacting bonds, with all the others held. DFT's are from central differences of 0.03 Å, which soften the turning of an X–H, so that a free H₂'s or HF's reads up to about 200i cm⁻¹. "}, "known_errors": ["Where 17 saddles from the same search were set against experiments, mostly for small molecules on silicon and metals, r²SCAN+rVV10's energy from the gas was off by 0.38 eV on average (70% of their mean size), and too low in 16. Against seven measured activation energies of eliminations from silanes, halodisilanes and germanes in the gas, r²SCAN+rVV10 with zero-point terms was off by 0.18 eV on average (8%), and missed our mark on the changes between like reactions (0.28 eV off, or about 100% of their mean size). On those molecules ωB97M-V (7%) and CCSD(T) (5%) met our marks. The highest step of one atom's removal didn't predict the measured activation energies of eight whole etches of Si and SiO₂, and missed our mark. Three of those, all by halogens or their atoms, had a stage for which no path to a stable product was found, and the other five were off by 0.8 eV on average (about 80%). These checks, and any counts of repeated searches, are from calculations in our DFT code, another code. The quickest 26 of 28 steps that were searched afresh in both codes had the same sort of outcome, though in one a search found only a part of the path. Their r²SCAN+rVV10 barriers and other energies differed by a mean 0.018 eV (under 2%), and by at most 0.05 eV but for two reaction energies (0.13 and 0.28 eV), whose searches probably found different products. The other 2 weren't compared.", "In a random 44 steps with a whole barrier, a harder search from another seed moved that by a mean 0.04 eV (3%), and lowered no highest saddle by over 0.05 eV, but in two it found only a barrier 0.3 or 0.5 eV (5 or 48%) higher. Of eight with a partial or stray path, it lowered one by 1.05 eV (75% of those barriers' mean). Of 11 with no barrier, it gave a saddle in one. ", "Energies are electronic ones, extrapolated to no smearing, with no zero-point, thermal or entropy terms and no spin–orbit coupling. They hold for this slab and coverage, and the slab's size wasn't varied for this case.", "A lower adsorbed form may still lie nearby. "], "doubts": ["The crystal's own narrow channels run straight through the slab, to its held back."], "reacting_bonds": {"mechanism_searched": "The reacting Si atom gains F, and its N gains H. The proton goes by way of NH₃, which takes it and gives up one of its own. The learned potential found no product in which those two stay apart, so they may keep a dative bond (···).", "site_and_mechanism": "by a relay", "bonds_to_form": ["Si85–F142", "N144–H143", "N99–H145"], "bonds_to_break": ["F142–H143", "N144–H145"], "bonds_free_to_break_or_stay": ["Si85–N99"]}, "outcome": "One saddle was found on the path. The step's largest rise is from the adsorbed complex to the products apart.", "values": [{"quantity": "barrier", "definition": "The energy of the saddle less that of the adsorbed complex. The path itself starts 0.05 eV above the latter, and no barrier between those two was calculated.", "eV": {"r²SCAN+rVV10": 1.08, "CCSD(T) on a cluster": 1.21, "HSE06-D3(BJ)": 1.15, "rev-vdW-DF2": 1.11, "RPBE": 1.56, "ωB97M-V on a cluster": 1.15}, "agreement": "The slab's 3 methods with dispersion span 0.07 eV, or 6% of r²SCAN+rVV10's value.", "zero_point_term_to_add_eV": {"r²SCAN+rVV10": 0.0}}, {"quantity": "saddle's energy from the gas", "definition": "The energy of the saddle less that of the reactants apart. It's negative where the saddle lies below the gas's level.", "eV": {"r²SCAN+rVV10": -0.13, "CCSD(T) on a cluster": 0.22, "HSE06-D3(BJ)": 0.04, "rev-vdW-DF2": -0.02, "RPBE": 1.0, "ωB97M-V on a cluster": 0.11}, "agreement": "The slab's 3 methods with dispersion disagree on the sign, and span 0.17 eV, or 131% of r²SCAN+rVV10's value. RPBE, without dispersion, has the opposite sign to r²SCAN+rVV10. CCSD(T) on a cluster has the opposite sign to r²SCAN+rVV10. ωB97M-V on a cluster has the opposite sign to r²SCAN+rVV10.", "zero_point_term_to_add_eV": {"r²SCAN+rVV10": 0.16}}, {"quantity": "reverse barrier", "definition": "The energy of the saddle less that of the path's end.", "eV": {"r²SCAN+rVV10": 0.14, "CCSD(T) on a cluster": 0.28, "HSE06-D3(BJ)": 0.16, "rev-vdW-DF2": 0.13, "RPBE": 0.29, "ωB97M-V on a cluster": 0.27}, "agreement": "The slab's 3 methods with dispersion span 0.03 eV, or 21% of r²SCAN+rVV10's value.", "zero_point_term_to_add_eV": {"r²SCAN+rVV10": -0.07}}, {"quantity": "largest rise", "definition": "Each method's own largest rise from one state to a later one, between the reactants and the products, among the states that it calculated. In r²SCAN+rVV10 it's from the adsorbed complex to the products apart.", "eV": {"r²SCAN+rVV10": 1.19, "CCSD(T) on a cluster": 1.21, "HSE06-D3(BJ)": 1.2, "rev-vdW-DF2": 1.16, "RPBE": 1.56, "ωB97M-V on a cluster": 1.15}, "agreement": "The slab's 3 methods with dispersion span 0.04 eV, or 3% of r²SCAN+rVV10's value.", "zero_point_term_to_add_eV": {"r²SCAN+rVV10": 0.01}}, {"quantity": "adsorption energy", "definition": "The energy of the adsorbed complex less that of the reactants apart. It's negative where the gas binds, before it reacts. Only places near the reacting sites were searched.", "eV": {"r²SCAN+rVV10": -1.21, "CCSD(T) on a cluster": -0.99, "HSE06-D3(BJ)": -1.11, "rev-vdW-DF2": -1.13, "RPBE": -0.56, "ωB97M-V on a cluster": -1.04}, "agreement": "The slab's 3 methods with dispersion agree on the sign, and span 0.10 eV, or 8% of r²SCAN+rVV10's value. RPBE, without dispersion, has the same sign as r²SCAN+rVV10.", "zero_point_term_to_add_eV": {"r²SCAN+rVV10": 0.16}}, {"quantity": "reaction energy", "definition": "The energy of the products apart less that of the reactants apart. It's negative where the step releases energy. The surface after was relaxed from this path's end, and may not be in its lowest form.", "eV": {"r²SCAN+rVV10": -0.01, "CCSD(T) on a cluster": 0.12, "HSE06-D3(BJ)": 0.09, "rev-vdW-DF2": 0.04, "RPBE": 0.42, "ωB97M-V on a cluster": 0.05}, "agreement": "The slab's 3 methods with dispersion lie on both sides of zero, and span 0.10 eV.", "zero_point_term_to_add_eV": {"r²SCAN+rVV10": 0.17}}, {"quantity": "reaction energy before anything leaves", "definition": "The energy of the path's end less that of the reactants apart.", "eV": {"r²SCAN+rVV10": -0.27, "CCSD(T) on a cluster": -0.05, "HSE06-D3(BJ)": -0.12, "rev-vdW-DF2": -0.15, "RPBE": 0.71, "ωB97M-V on a cluster": -0.16}, "agreement": "The slab's 3 methods with dispersion agree on the sign, and span 0.15 eV, or 56% of r²SCAN+rVV10's value. RPBE, without dispersion, has the opposite sign to r²SCAN+rVV10.", "zero_point_term_to_add_eV": {"r²SCAN+rVV10": 0.23}}, {"quantity": "desorption energy of what leaves", "definition": "The energy of the products apart less that of the path's end. It includes the surface's relaxation afterwards, and no barrier to it was searched for.", "eV": {"r²SCAN+rVV10": 0.25, "CCSD(T) on a cluster": 0.17, "HSE06-D3(BJ)": 0.21, "rev-vdW-DF2": 0.19, "RPBE": -0.29, "ωB97M-V on a cluster": 0.21}, "agreement": "The slab's 3 methods with dispersion agree on the sign, and span 0.06 eV, or 24% of r²SCAN+rVV10's value. RPBE, without dispersion, has the opposite sign to r²SCAN+rVV10.", "zero_point_term_to_add_eV": {"r²SCAN+rVV10": -0.06}}], "rate_constants": {"about": "log₁₀ of rates in s⁻¹ over one saddle at one site, by harmonic transition-state theory. Each takes its method's energies, and r²SCAN+rVV10's quantum vibrations of the atoms that the zero-point terms cover, with those under 50 cm⁻¹ raised to that. The spread is that of the methods with dispersion. It isn't the whole error, since tunnelling, other paths, anharmonic motion and the other atoms' entropy are left out. None is given where a barrier is too low for the theory, or from a molecule that the method binds by under 3kT. They haven't been checked against measurements, and aren't rates of growth or etching.", "tables": [{"of": "From the adsorbed complex over the saddle. The molecule can desorb instead, so this doesn't rank gases by how readily they react. The products lie above this saddle, so the whole step can be far slower.", "rates": [{"celsius": 25, "log10_per_second": {"r²SCAN+rVV10": -6.7, "CCSD(T) on a cluster": -9.0, "HSE06-D3(BJ)": -8.0, "rev-vdW-DF2": -7.2, "RPBE": -14.8, "ωB97M-V on a cluster": -8.0}, "spread_in_decades": 2.3}, {"celsius": 250, "log10_per_second": {"r²SCAN+rVV10": 0.9, "CCSD(T) on a cluster": -0.4, "HSE06-D3(BJ)": 0.1, "rev-vdW-DF2": 0.6, "RPBE": -3.7, "ωB97M-V on a cluster": 0.2}, "spread_in_decades": 1.3}, {"celsius": 600, "log10_per_second": {"r²SCAN+rVV10": 4.9, "CCSD(T) on a cluster": 4.2, "HSE06-D3(BJ)": 4.5, "rev-vdW-DF2": 4.7, "RPBE": 2.2, "ωB97M-V on a cluster": 4.5}, "spread_in_decades": 0.7}]}, {"of": "Backwards from the path's end over the saddle. The molecule can desorb instead, so this doesn't rank gases by how readily they react.", "rates": [{"celsius": 25, "log10_per_second": {"r²SCAN+rVV10": 11.2, "CCSD(T) on a cluster": 8.8, "HSE06-D3(BJ)": 10.7, "rev-vdW-DF2": 11.2, "RPBE": null, "ωB97M-V on a cluster": 9.0}, "spread_in_decades": 2.4}, {"celsius": 250, "log10_per_second": {"r²SCAN+rVV10": 11.6, "CCSD(T) on a cluster": null, "HSE06-D3(BJ)": 11.3, "rev-vdW-DF2": null, "RPBE": null, "ωB97M-V on a cluster": 10.3}}]}]}, "notes": ["A separate search over sites and conformers found no product of this equation alone that lies more than 0.05 eV below this path's."], "states": {"about": "All of these are r²SCAN+rVV10's, unless a key names another method. An atom's number is its place in the cell, and a bonded neighbour is any atom within about 1.3 times the sum of the covalent radii, which at a saddle can be a mere contact. Energies count from the surface before the step, with any arriving gas far away. An imaginary wavenumber is from DFT's curvature along a direction that the optimiser's model gave, so its size is roughly a lower limit. Stiff vibrations are the harmonic ones above 1300 cm⁻¹, of the atoms around the reacting bonds alone. A slab's gap and edges are those of the whole thin slab at its k-points, surface states and underside included, so they aren't the material's own. Where a molecule has no bound empty level, its LUMO is a state of its box. The dipole is the whole cell's, and is positive where its positive end is on top. Bader's charges are from VASP's smooth valence density, in basins that critic2 found, and in tests lay up to 0.23 e from those of our DFT code (about 6% of Si's, and 10% of H's). ", "in_order": [{"state": "the surface before the step", "is": "a minimum", "lengths_Å": {"Si85–N99": 1.71}, "stiff_vibrations_per_cm": [2218, 3538], "bonded_neighbours_Å": {"Si85": "H133 1.48, N99 1.71, N94 1.73, N79 1.73", "N99": "H132 1.01, Si85 1.71, Si72 1.72"}, "bader_charges_e": {"Si85": 2.99, "N99": -1.99}, "gap_eV": {"r²SCAN+rVV10": 4.52, "HSE06-D3(BJ)": 4.92}, "band_edges_from_the_vacuum_eV": {"r²SCAN+rVV10": {"highest_filled": -5.15, "lowest_empty": -0.63}, "HSE06-D3(BJ)": {"highest_filled": -5.74, "lowest_empty": -0.82}}, "dipole_e_Å": -0.03, "angles_deg": {"Si85–N99–Si72": 128}}, {"state": "the first arriving gas", "is": "a molecule of HF", "lengths_Å": {"F142–H143": 0.92}, "stiff_vibrations_per_cm": [4055], "bonded_neighbours_Å": {"F142": "H143 0.92", "H143": "F142 0.92"}, "bader_charges_e": {"F142": -0.77, "H143": 0.77}, "homo_lumo_gap_eV": {"r²SCAN+rVV10": 9.72, "HSE06-D3(BJ)": 10.73}}, {"state": "the second arriving gas", "is": "a molecule of NH₃", "lengths_Å": {"N144–H145": 1.01}, "stiff_vibrations_per_cm": [1663, 1665, 3449, 3570, 3574], "bonded_neighbours_Å": {"N144": "H146 1.01, H145 1.01, H147 1.01", "H145": "N144 1.01"}, "bader_charges_e": {"N144": -1.23, "H145": 0.41}, "homo_lumo_gap_eV": {"r²SCAN+rVV10": 6.21, "HSE06-D3(BJ)": 6.75}}, {"state": "the adsorbed complex", "is": "a minimum off the path, the lowest that was found with the gas whole, which may lie at another site", "energy_eV": -1.21, "lengths_Å": {"N144–H143": 1.51, "F142–H143": 1.01, "N144–H145": 1.02, "F142–H126": 2.18, "F142–H129": 2.22}, "stiff_vibrations_per_cm": [1647, 1655, 2184, 2453, 3430, 3489, 3540, 3572], "bonded_neighbours_Å": {"H126": "N102 1.02", "H129": "N105 1.02", "F142": "H143 1.01", "H143": "F142 1.01", "N144": "H146 1.01, H145 1.02, H147 1.02", "H145": "N144 1.02"}, "bader_charges_e": {"H126": 0.48, "H129": 0.49, "F142": -0.82, "H143": 0.72, "N144": -1.27, "H145": 0.46, "sum over the atoms from the gas": 0.0}, "gap_eV": {"r²SCAN+rVV10": 4.15, "HSE06-D3(BJ)": 4.54}, "dipole_e_Å": 0.35}, {"state": "the path's start", "is": "a minimum", "energy_eV": -1.16, "lengths_Å": {"Si85–F142": 3.71, "N144–H143": 1.52, "N99–H145": 4.13, "F142–H143": 1.0, "N144–H145": 1.01, "Si85–N99": 1.71}}, {"state": "the saddle", "is": "a saddle", "energy_eV": -0.13, "lengths_Å": {"Si85–F142": 1.76, "N144–H143": 1.01, "N99–H145": 1.28, "F142–H143": 2.23, "N144–H145": 1.36, "Si85–N99": 1.85}, "angles_deg": {"H143–F142–Si85": 106, "N99–Si85–F142": 83, "F142–H143–N144": 100, "H145–N144–H143": 106, "N144–H145–N99": 163, "Si85–N99–H145": 89}, "imaginary_wavenumber_per_cm": 956, "bonded_neighbours_Å": {"Si85": "H133 1.49, N94 1.73, N99 1.85, N79 1.90, F142 1.76", "N99": "H132 1.02, H145 1.28, Si72 1.77, Si85 1.85", "F142": "Si85 1.76", "H143": "N144 1.01", "N144": "H147 1.01, H143 1.01, H146 1.02", "H145": "N99 1.28"}, "bader_charges_e": {"Si85": 3.04, "N99": -1.84, "F142": -0.88, "H143": 0.49, "N144": -1.31, "H145": 0.5}, "gap_eV": {"r²SCAN+rVV10": 4.44, "HSE06-D3(BJ)": 4.89}, "dipole_e_Å": -0.03}, {"state": "the path's end", "is": "a minimum", "energy_eV": -0.27, "lengths_Å": {"Si85–F142": 1.73, "N144–H143": 1.01, "N99–H145": 1.05, "F142–H143": 2.15, "N144–H145": 2.07, "Si85–N99": 1.91}, "bonded_neighbours_Å": {"Si85": "H133 1.48, N94 1.73, N79 1.88, N99 1.91, F142 1.73", "N99": "H132 1.02, H145 1.05, Si72 1.81, Si85 1.91", "F142": "Si85 1.73", "H143": "N144 1.01", "N144": "H147 1.01, H143 1.01, H146 1.01", "H145": "N99 1.05"}, "bader_charges_e": {"Si85": 3.04, "N99": -1.75, "F142": -0.88, "H143": 0.44, "N144": -1.26, "H145": 0.51}, "gap_eV": {"r²SCAN+rVV10": 4.48, "HSE06-D3(BJ)": 4.91}, "dipole_e_Å": -0.1}, {"state": "the surface after the step", "is": "a minimum", "lengths_Å": {"Si85–F142": 1.68, "N99–H145": 1.02, "Si85–N99": 2.0}, "stiff_vibrations_per_cm": [1566, 2140, 3385, 3428], "bonded_neighbours_Å": {"Si85": "H133 1.49, F142 1.68, N94 1.74, N79 1.82, N99 2.00", "N99": "H132 1.02, H145 1.02, Si72 1.78, Si85 2.00", "F142": "Si85 1.68", "H145": "N99 1.02"}, "bader_charges_e": {"Si85": 3.05, "N99": -1.7, "F142": -0.87, "H145": 0.47}, "gap_eV": {"r²SCAN+rVV10": 4.56, "HSE06-D3(BJ)": 4.98}, "band_edges_from_the_vacuum_eV": {"r²SCAN+rVV10": {"highest_filled": -5.47, "lowest_empty": -0.91}, "HSE06-D3(BJ)": {"highest_filled": -6.05, "lowest_empty": -1.06}}, "dipole_e_Å": -0.3}, {"state": "the leaving gas", "is": "a molecule of NH₃", "lengths_Å": {"N144–H143": 1.01}, "stiff_vibrations_per_cm": [1661, 1664, 3446, 3567, 3570], "bonded_neighbours_Å": {"H143": "N144 1.01", "N144": "H146 1.01, H147 1.01, H143 1.01"}, "bader_charges_e": {"H143": 0.4, "N144": -1.21}, "homo_lumo_gap_eV": {"r²SCAN+rVV10": 6.22, "HSE06-D3(BJ)": 6.76}}]}, "structures": {"about": "Positions in Å of the reacting groups and the atoms that hold them, with the vacuum along +z. The minima and saddles are r²SCAN+rVV10's. The slab is periodic in its plane, so two bonded atoms may be printed a cell apart.", "the path's start": "Si72 -1.16 2.40 11.57; N79 1.98 1.39 11.53; Si85 1.56 2.21 13.00; N94 2.19 3.81 13.15; N99 -0.15 2.35 12.96; H132 -0.58 2.70 13.81; H133 2.03 1.41 14.16; F142 -0.89 2.78 15.73; H143 -0.59 1.82 15.77; N144 -0.16 0.36 15.69; H145 -0.86 -0.26 16.07; H146 -0.06 0.13 14.70; H147 0.73 0.15 16.13", "the saddle": "Si72 -1.16 2.37 11.55; N79 1.93 1.41 11.60; Si85 1.65 2.22 13.29; N94 2.24 3.83 13.07; N99 -0.18 2.22 13.02; H132 -0.54 2.89 13.71; H133 2.55 1.20 13.89; F142 1.19 2.52 14.96; H143 0.01 0.73 15.58; N144 -0.04 0.23 14.70; H145 -0.26 1.17 13.75; H146 0.88 -0.16 14.48; H147 -0.71 -0.53 14.71", "the path's end": "Si72 -1.19 2.38 11.52; N79 1.92 1.40 11.61; Si85 1.70 2.19 13.30; N94 2.24 3.81 13.07; N99 -0.19 2.22 13.02; H132 -0.52 2.92 13.70; H133 2.62 1.19 13.89; F142 1.20 2.47 14.93; H143 0.14 0.83 15.84; N144 -0.06 0.11 15.16; H145 -0.41 1.33 13.53; H146 0.83 -0.30 14.90; H147 -0.61 -0.62 15.59"}, "run_times": ["search for the lowest product with the learned potential PET-MAD and D3(BJ), 3 runs (143 to 147 atoms): 434 to 630 s each on 16 vCPUs (AMD EPYC).", "search for the step's paths with the learned potential PET-MAD and D3(BJ) (147 atoms): 2,047 s on 16 vCPUs (AMD EPYC).", "starts for a second search with the learned potential PET-MAD and D3(BJ) (147 atoms): 312 s on 8 vCPUs (AMD EPYC).", "searches for saddles and their ends with a learned potential, and not DFT (147 atoms): 49 s on one shared H100.", "single points on a second search's paths with the learned potential PET-MAD and D3(BJ) (147 atoms): 146 s on 4 vCPUs (AMD EPYC).", "first guesses at the step's saddles with the learned potential PET-MAD and D3(BJ) (143 atoms): 370 s on 16 vCPUs (Intel Xeon).", "relaxations with a learned potential, and not DFT (143 atoms): 48 s on one shared H100.", "checks of the proposed structures with the learned potential PET-MAD and D3(BJ) (143 atoms): 28 s on 8 vCPUs (Intel Xeon).", "search for adsorbed complexes with the learned potential PET-MAD and D3(BJ), 2 runs (147 atoms): 579 to 1,021 s each on 16 vCPUs (AMD EPYC, Intel Xeon).", "single points of a molecule or a capped cluster in HSE06-D3(BJ), ωB97M-V, r²SCAN+rVV10, in a triple-zeta basis, in PySCF, 8 runs (2 to 20 atoms): 10 to 132 s each on 8 vCPUs (AMD EPYC, Intel Xeon).", "CCSD(T) of a molecule or a capped cluster in a triple-zeta basis, with MP2 in a quadruple-zeta one, in PySCF, 5 runs (2 to 16 atoms): 7 to 192 s each on 8 vCPUs (AMD EPYC, Intel Xeon).", "CCSD(T) of a molecule or a capped cluster in a triple-zeta basis, with MP2 in a quadruple-zeta one, in PySCF, 3 runs (20 atoms): 316 to 393 s each on 16 vCPUs (AMD EPYC)."]}